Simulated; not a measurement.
{"formula": "BiAuS2", "space_group": "Cm", "property": "band gap", "method": {"name": "HSE06, without phonons or spin–orbit coupling, but for the values that name the coupling", "program": "dft", "known_error": "In our tests on 56 compounds of Tl, Pb or Bi, HSE06 without spin–orbit coupling missed the measured gap by 0.5 eV on average, and was usually too wide."}, "notes": ["HSE06's band edges were sought on its k-mesh, at points where the ground state's bands lie at or near their edges, and where its own levels pointed to a narrower gap. So a place that symmetry doesn't fix is usually taken from those bands, and is only rough.", "The change that spin–orbit coupling makes to the gap is from HSE06 made self-consistent with it.", "In our tests on 16 gaps under 4 eV, HSE06 with the coupling was 0.2 eV narrower than measured on average, and it can be 1 eV narrower in an ionic crystal.", "Coordinates of k are in the reciprocal axes of the conventional cell."], "caution": "The crystal's structure or ground state is in some doubt; see the notes after the results.", "structure": {"cell": {"a": 12.49, "b": 7.554, "c": 4.172, "beta": 98.77}, "sites": [["Bi", "2a", 0, 0, 0], ["Bi", "2a", 0.4176, 0, 0.0105], ["Au", "4b", 0.162, 0.2574, 0.3761], ["S", "2a", 0.1739, 0, 0.6976], ["S", "2a", 0.6329, 0, 0.0329], ["S", "4b", 0.3971, 0.2639, 0.596]], "relaxed_in": "r²SCAN+rVV10", "starting_structure": "a calculated one from the Alexandria database"}, "values": {"band_gap_eV": 1.56, "gap_type": "indirect", "valence_top_at": "zone-boundary point k = (1, 0, −0.5)", "conduction_bottom_at": "near k = (0, 0.24, 0)", "least_direct_gap_eV": 1.72, "least_direct_gap_at": "near k = (0, 0.19, 0)", "band_gap_with_spin_orbit_eV": 1.07, "least_direct_gap_with_spin_orbit_eV": 1.2}, "ground_state": {"method": "r²SCAN+rVV10", "program": "dft", "energy_above_hull_meV_per_atom": 69, "band_gap_eV": 1.2, "band_gap_with_spin_orbit_eV": 0.74, "magnetic_order": "none"}, "notes_on_the_results": {"notes": ["The remaining notes are on the crystal's structure and ground state.", "Another structure of this formula, one built by analogy with a form of AgBiS₂, in space group P3_221, lies 13 meV per atom below the crystal."]}, "run_times": {"this_property": ["HSE06 single point with band energies, 2 runs (8 atoms): 15 s (30 k-points, bands at 3 k-points) and 39 s (105 k-points, bands at 12 k-points) on 16 vCPUs (AMD EPYC).", "HSE06+SOC single point with band energies (8 atoms, 30 k-points, bands at 3 k-points): 97 s on 16 vCPUs (AMD EPYC).", "Together these used 40 vCPU-minutes."]}}